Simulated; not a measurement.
{"material": "amorphous Si₅₉B₄₁ oxynitride with 21% N", "family": "silicate glasses and oxynitrides", "design": {"base": "Si", "second": "B", "second_percent": 41, "third": null, "third_percent": 0, "fourth": null, "fourth_percent": 0, "nitrogen": 21}, "nominal_atomic_percent": {"B": 15.62, "N": 13.0, "O": 48.9, "Si": 22.48}, "method": "One cell of this glass, which learned potentials quenched from the melt and DFT then relaxed. One cell's values scatter about the glass's. Springs kept the hot anions from pairing. So fast a quench leaves more disorder than a real glass has, and the composition may really crystallise or unmix. VASP then calculated the cells in r²SCAN+rVV10 at one k-point, without spin. A cell counts as relaxed if no force is over 0.15 eV/Å. A learned potential proposes how the ions follow a strain or a field, and directions in which it slides are pinned. That can leave one cell's modulus a fifth too high. The moduli are Voigt's averages, an upper bound. Neighbours are counted within 1.32 times the cation's usual distance to its three nearest anions, and their means are over the cations. The mean bond length averages each kind of bond's median. The formation energy is from the elements' crystals and molecules, whose runs had their own cutoff and k-meshes, with no correction. The electrons' responses are plain r²SCAN's. The spectrum is of independent electrons on a finer mesh, with the empty bands raised by HSE06's shift. Tauc's line is fitted where α is 30,000 to 100,000 per cm, and no gap is given where it ends well below the cells' lowest transitions. The index is at 633 nm, from ε∞ in a finite field, with that spectrum's dispersion.", "check_against_measurements": {"summary": "Against measurements on dense films and bulk glasses of oxides and oxynitrides, this method's mean error, and its root-mean-square error in a change, were: density 1% low and 5% (45 cases); Young's modulus 18% low and 21% (29 cases); index 1% high and 3% (34 cases); dielectric constant κ 3% low and 37% (76 cases); Tauc gap 13% low and 23% (31 cases, and 1 with no value). Over amorphous materials of all sorts, they were 1% high and 2% for 50 bond lengths, and 1% high and 13% for 53 coordination numbers. No formation energy or thermal conductivity was compared.", "properties": {"density": {"bar": "met", "least_change_taken_as_resolved": "12%"}, "Young's modulus": {"bar": "missed, with an error in a change of 21% (23% among films), against a bar of 11% and 64% for predicting no change", "least_change_taken_as_resolved": "26%"}, "refractive index": {"bar": "missed, with an error in a change of 4.1% among films, against a bar of 3.5% and 19% for predicting no change", "least_change_taken_as_resolved": "7%"}, "dielectric constant κ": {"bar": "missed, with an error in a change of 37% (45% among films), against a bar of 15% and 90% for predicting no change", "least_change_taken_as_resolved": "57%"}, "Tauc gap": {"bar": "missed, with an error in a change of 23%, against a bar of 9% and 39% for predicting no change", "least_change_taken_as_resolved": "26%"}, "mean bond length": {"bar": "missed, with an error in a change of 2.7% among films, against a bar of 2% and 22% for predicting no change", "least_change_taken_as_resolved": "4%"}, "mean coordination number": {"bar": "missed, with an error in a change of 13% (15% among films), against a bar of 10% and 69% for predicting no change", "least_change_taken_as_resolved": "17%"}}}, "caution": "Some of these results are doubtful; see the notes after them.", "atoms_in_the_cell": {"B": 15, "N": 13, "O": 47, "Si": 22}, "density_g_per_cm3": 2.079, "youngs_modulus_gpa": 57.436, "mean_coordination": 3.568, "mean_bond_length_angstrom": 1.563, "formation_energy_ev_per_atom": -2.317, "static_dielectric_constant": 4.06, "refractive_index": 1.537, "tauc_gap_ev": 5.794, "bulk_modulus_gpa": 38.589, "shear_modulus_gpa": 22.939, "electronic_dielectric_constant": 2.327, "hse06_gap_between_levels_at_gamma_ev": 4.231, "failures": [], "structure_from_the_learned_potential": {"cubic_cell_side_angstrom": 11.166, "positions_angstrom": {"B": [[2.724, 4.133, 0.666], [0.569, 0.944, 8.218], [4.14, 7.97, 3.423], [2.897, 9.071, 7.952], [3.077, 3.595, 7.043], [8.359, 4.902, 2.583], [9.793, 9.511, 10.898], [7.872, 6.857, 10.006], [3.704, 10.464, 2.675], [1.171, 6.357, 4.573], [7.773, 6.763, 3.962], [5.479, 6.822, 5.216], [7.011, 5.031, 0.555], [5.629, 3.824, 4.205], [9.792, 9.685, 2.107]], "N": [[8.96, 6.429, 9.083], [3.346, 0.571, 2.499], [2.805, 3.141, 10.785], [4.659, 1.454, 9.077], [7.27, 5.642, 10.457], [2.473, 3.04, 5.837], [8.008, 4.266, 1.313], [4.532, 3.592, 7.272], [5.348, 6.277, 6.533], [3.996, 9.215, 2.911], [10.545, 0.233, 8.094], [7.214, 4.317, 7.838], [1.939, 5.227, 4.026]], "O": [[9.319, 10.956, 2.076], [1.758, 9.205, 7.221], [9.962, 8.955, 0.939], [8.918, 4.267, 3.648], [0.016, 6.764, 3.962], [1.859, 0.611, 4.749], [1.584, 0.888, 7.295], [8.036, 10.056, 8.415], [5.791, 10.192, 9.889], [6.47, 3.731, 5.256], [4.063, 1.027, 6.457], [6.033, 8.367, 8.076], [0.882, 1.811, 9.301], [8.834, 2.92, 5.95], [1.59, 6.936, 5.742], [3.778, 6.785, 2.701], [10.12, 9.097, 3.269], [8.676, 7.461, 4.7], [10.491, 4.713, 0.845], [3.589, 4.151, 1.852], [4.554, 7.7, 4.751], [11.106, 3.703, 4.99], [2.284, 3.847, 8.116], [0.55, 0.672, 2.348], [9.824, 2.177, 1.053], [1.738, 2.721, 3.262], [10.771, 8.638, 5.762], [10.13, 8.866, 9.659], [6.533, 6.508, 4.386], [3.434, 10.13, 8.603], [9.75, 1.804, 3.701], [4.547, 4.666, 4.198], [5.743, 4.996, 1.066], [0.546, 4.348, 9.799], [3.451, 7.826, 8.037], [5.194, 2.441, 0.527], [5.847, 3.107, 3.045], [5.053, 5.877, 8.867], [9.325, 10.74, 10.586], [6.572, 1.82, 7.039], [8.104, 6.24, 2.718], [3.665, 0.332, 10.932], [8.976, 3.623, 10.021], [7.488, 8.154, 10.246], [0.156, 6.796, 10.54], [0.156, 7.243, 7.927], [1.886, 5.195, 0.705]], "Si": [[4.048, 1.91, 10.659], [9.477, 10.601, 8.935], [1.93, 1.079, 3.16], [3.419, 5.332, 3.232], [10.175, 1.149, 2.279], [2.485, 1.306, 6.055], [4.401, 10.965, 9.571], [6.854, 9.22, 9.163], [4.925, 7.206, 7.898], [8.175, 4.821, 9.217], [5.555, 4.924, 7.599], [0.798, 8.032, 6.667], [9.651, 3.156, 4.561], [7.351, 3.155, 6.518], [9.344, 3.604, 0.474], [10.179, 7.985, 4.407], [4.991, 1.93, 7.471], [1.51, 3.647, 4.569], [1.63, 3.215, 9.448], [0.472, 5.317, 11.072], [10.437, 7.262, 9.252], [5.219, 3.577, 1.64]]}}, "structure_relaxed_by_dft": {"cubic_cell_side_angstrom": 11.103, "positions_angstrom": {"B": [[2.71, 4.143, 0.652], [0.529, 0.973, 8.139], [4.151, 7.96, 3.396], [2.852, 9.003, 7.943], [3.071, 3.563, 6.976], [8.298, 4.828, 2.583], [9.705, 9.496, 10.792], [7.83, 6.828, 9.964], [3.777, 10.449, 2.666], [1.165, 6.305, 4.502], [7.707, 6.687, 3.967], [5.411, 6.793, 5.23], [6.983, 4.991, 0.574], [5.602, 3.776, 4.202], [9.695, 9.642, 2.059]], "N": [[8.912, 6.414, 9.02], [3.404, 0.621, 2.514], [2.765, 3.15, 10.711], [4.62, 1.431, 9.044], [7.25, 5.603, 10.418], [2.501, 2.989, 5.764], [7.976, 4.199, 1.309], [4.518, 3.537, 7.239], [5.234, 6.231, 6.537], [4.077, 9.188, 2.82], [10.452, 0.261, 7.967], [7.183, 4.289, 7.802], [1.925, 5.176, 3.969]], "O": [[9.25, 10.923, 2.026], [1.774, 9.16, 7.13], [9.862, 8.916, 0.884], [8.866, 4.221, 3.659], [0.03, 6.742, 3.876], [1.849, 0.556, 4.717], [1.613, 0.9, 7.291], [7.939, 10.004, 8.34], [5.739, 10.139, 9.885], [6.444, 3.69, 5.25], [4.063, 0.967, 6.427], [5.938, 8.299, 8.08], [0.796, 1.868, 9.217], [8.803, 2.861, 5.943], [1.586, 6.874, 5.68], [3.778, 6.76, 2.69], [10.004, 9.05, 3.22], [8.639, 7.375, 4.679], [10.449, 4.732, 0.842], [3.565, 4.119, 1.844], [4.513, 7.691, 4.739], [11.055, 3.7, 5.008], [2.259, 3.845, 8.024], [0.589, 0.584, 2.309], [9.874, 2.185, 1.047], [1.678, 2.672, 3.223], [10.72, 8.597, 5.695], [10.061, 8.866, 9.537], [6.484, 6.461, 4.444], [3.384, 10.056, 8.599], [9.765, 1.78, 3.687], [4.537, 4.641, 4.182], [5.722, 4.964, 1.109], [0.56, 4.431, 9.714], [3.357, 7.739, 8.106], [5.165, 2.427, 0.508], [5.807, 3.042, 3.049], [5.008, 5.794, 8.875], [9.244, 10.727, 10.473], [6.558, 1.766, 7.031], [7.988, 6.157, 2.712], [3.575, 0.338, 10.895], [8.97, 3.597, 9.953], [7.453, 8.126, 10.212], [0.15, 6.845, 10.488], [0.181, 7.203, 7.862], [1.906, 5.232, 0.693]], "Si": [[3.99, 1.907, 10.604], [9.396, 10.555, 8.816], [1.949, 1.04, 3.13], [3.413, 5.308, 3.213], [10.169, 1.129, 2.259], [2.489, 1.259, 6.014], [4.343, 10.895, 9.558], [6.785, 9.168, 9.134], [4.83, 7.13, 7.926], [8.155, 4.798, 9.17], [5.517, 4.876, 7.581], [0.809, 7.983, 6.592], [9.62, 3.119, 4.56], [7.323, 3.107, 6.505], [9.333, 3.587, 0.47], [10.116, 7.939, 4.347], [4.972, 1.883, 7.438], [1.506, 3.607, 4.532], [1.593, 3.249, 9.364], [0.483, 5.367, 11.014], [10.378, 7.25, 9.171], [5.187, 3.535, 1.649]]}}, "notes_on_the_results": {"known_limit": "Over the 6 cells of amorphous Si₅₉B₄₁ oxynitride with 21% N, 11 of the 93 B atoms have only two neighbours. The learned potential's fast quench often leaves such atoms, so boron's coordination here, and the properties that depend on it, needn't be a real glass's."}, "run_times": ["melt and quench on the learned potential PET-MAD-S 1.6 (with VASP's single points, to correct its pressure), 6 runs (97 to 102 atoms): 5,402 to 10,629 s each on 4 vCPUs (AMD EPYC, Intel Xeon).", "r²SCAN+rVV10 relaxation in VASP, 6 runs (97 to 102 atoms): 286 to 490 s each on 16 vCPUs (AMD EPYC, Intel Xeon).", "r²SCAN response to a field in VASP, 4 runs (97 to 102 atoms): 964 to 1,511 s each on 16 vCPUs (AMD EPYC, Intel Xeon).", "r²SCAN+rVV10 force constants in VASP, 4 runs (97 to 102 atoms): 410 to 1,355 s each on 16 vCPUs (AMD EPYC).", "r²SCAN+rVV10 elastic constants in VASP, 6 runs (97 to 102 atoms): 599 to 1,334 s each on 16 vCPUs (AMD EPYC, Intel Xeon).", "HSE06 levels in VASP, 4 runs (97 to 102 atoms): 74 to 149 s each on 16 vCPUs (AMD EPYC, Intel Xeon).", "r²SCAN optical spectrum in VASP, 4 runs (97 to 102 atoms): 458 to 1,036 s each on 16 vCPUs (AMD EPYC, Intel Xeon).", "r²SCAN response to a field in VASP (again, by damped steps, as the Born charges had missed their sum rule), 2 runs (97 to 102 atoms): 1,920 to 2,300 s each on 16 vCPUs (AMD EPYC)."]}